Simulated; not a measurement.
{"reaction": "[Co(C₅H₇O₂)(H₂O)₄]⁺ + C₅H₇O₂⁻ ⇌ [Co(C₅H₇O₂)₂(H₂O)₂] + 2 H₂O", "what": "Binding of C₅H₇O₂⁻, to give Co(II) with 2 × acetylacetonate, at a net charge of 0", "ligand": {"name": "acetylacetonate", "as_a_neutral_molecule": "C₅H₈O₂", "SMILES_without_its_movable_protons,_and_with_its_donors_numbered": "CC(=[O:1])[CH-:3]C(C)=[O:2]"}, "about": "An equilibrium in water at 25 °C and infinite dilution, of the sort that decides what wet etches, cleans and polishes dissolve and keep in solution. A complex here has one central atom, and is given in its lowest form found, with whatever number of bound waters that has. Ions and ligands are crossed to fill series, so many of these species would really precipitate, polymerise or react further, or form too slowly to be seen, and none of that is considered.", "series": ["Binding of C₅H₇O₂⁻, to give M(II) with 2 × acetylacetonate, at a net charge of 0", "Binding of L, with a charge of −1, to give Co(II) with 2 × L, at a net charge of 0", "Binding of C₅H₇O₂⁻, to give Co(II) with n × acetylacetonate, at a net charge of +2 − n"], "method": {"solvent": "There are two models of the water, both inside a continuum. The fuller one gives each solute 12 explicit outer waters, beyond any that are bound to its centre. The other has no outer waters. The continuum has no hydrogen bonds, and hydrates small or highly charged ions too weakly, so without outer waters a reaction that neutralises charge is often too favourable by many powers of ten.", "structures": "The learned potential OrbMol-v2, with a cheap continuum and corrections from DFT, searched the number of bound waters, the donors, the protons' places, the shape and the conformation. The lowest forms were then relaxed in B3LYP-D4 by PySCF, in C-PCM water with SMD's radii, with def2-SVP on H to F, def2-TZVP on heavier atoms (less the main groups' f functions), and diffuse functions on N, chalcogens and halogens. They were ranked by their free energy in ωB97M-V, the main method, less 8 kJ/mol for each bound water, which is our estimate of its gain from outer waters. The lowest was given outer waters, as were any close second and any likely form with one or two more bound waters, which may last only among outer ones. The lowest of those was then taken, by that method and the potential's vibrations, or by DFT's own where those were in doubt. It's used in every method. The model with no outer waters uses the form from which that cluster was begun, which needn't be its own lowest. Except under its clusters, a species is described below as it is with no outer waters.", "outer_waters": "The learned potential searched about 250 arrangements of the outer waters on that form, and B3LYP-D4 relaxed the whole of the likeliest cluster in which the solute keeps its protons and ligands. Its vibrations are from one-sided differences of DFT's forces, less the potential's estimate of their anharmonic error. A solute X has the chemical potential of X(H₂O)₁₂, less that of (H₂O)₁₂ at a twelfth of the liquid's concentration. One minimum so stands for the liquid's many arrangements. Bound waters may come off as it relaxes, which leaves more than 12 outer ones, and those further ones are subtracted at water's own chemical potential. The solute's conformation isn't searched again among the waters, so it may keep an inner hydrogen bond that they would really open. A free ligand, or an ion with only water's ligands, usually has the mean of two or three independent searches. Any CCSD(T) value with outer waters is ωB97M-V's, plus what CCSD(T) changes in the reaction without them, in which each proton is for this counted as H₃O⁺ less H₂O. There is none if a species has another form among the waters.", "free_energies": "All methods share the terms for nuclear motion: a rigid rotor with B3LYP-D4's unscaled harmonic vibrations, from differences of its forces, with Grimme's free-rotor entropy for modes under about 100 cm⁻¹. Small imaginary wavenumbers, which waters' nearly free turns often give, count as real. The terms include the spin's multiplicity and the symmetry number, which for a complex and its clusters is that of its donors on the nearest ideal polyhedron, halved if it's chiral and its ligand isn't. A linear complex has the whole molecule's, if that is larger. Other forms, conformers and orbital degeneracy aren't counted. Solutes are at 1 mol/L, and water is the pure liquid.", "energies": "Final energies are single points by PySCF, in the def2-TZVPD basis with density fitting, in SMD's continuum of water at 25 °C, with SMD18's radii for Br and I and at least 2 Å for each metal. Elements past Kr have def2's scalar-relativistic core potentials, and there is no other relativity, no spin–orbit coupling and no counterpoise correction. The second continuum is C-PCM, with 1.2 times the van der Waals radii (1.32 Å for H, and at least 2.4 Å for metals) and no surface tensions. The values in a vacuum are on the same structures. There most ions with two or more negative charges don't bind their last electrons, which only the basis holds in. Open shells are unrestricted. Several fillings of the centre's open shell were tried where its levels lie close.", "water": "With outer waters, a water molecule's chemical potential is the step from (H₂O)₁₂ to (H₂O)₁₃, by the means of about 16 searches of each. Without them, it's that of one molecule in the continuum, at 55.34 mol/L.", "properties": "Charges, spins and Wiberg's bond orders are of ωB97M-V's orbitals in SMD, in intrinsic atomic orbitals that are built on the free atoms' Hartree–Fock orbitals. The frontier levels are that calculation's too, where the lowest empty one is often a diffuse state, and the dipole is about the centre of mass.", "tests": "Of 464 species that were searched again with twice the starts, 13 came out over 14 kJ/mol lower with outer waters, which is 2.5 powers of ten in a constant, and 13 as much higher. The largest fall was 25 kJ/mol. Of 925 searches of outer waters on ions that had several, 1 ended over 25 kJ/mol above their middle one, or the lower of two. Such a stray is left out, but wouldn't be noticed in a complex with a ligand, which nearly always has only one. In 189 reactions with no outer waters, ωB97M-V/def2-QZVPPD was 2.9 kJ/mol from the main method on average (4.2% of their free energies' mean size). In 189 reactions with no outer waters, ωB97M-V by Psi4 was 0.9 kJ/mol from the main method on average (1.3% of their free energies' mean size).", "runs": "The runs below include those on rival forms, whose warnings needn't apply to the forms that are used."}, "results": [{"model": "with 12 outer waters", "equation": "[Co(C₅H₇O₂)(H₂O)₄]⁺ + C₅H₇O₂⁻ ⇌ [Co(C₅H₇O₂)₂(H₂O)₂] + 2 H₂O", "known_error": "Against 553 binding constants that were measured, or follow from measured constants, ωB97M-V's values with 12 outer waters were 2.5 powers of ten off on average (50% of their mean size), with a mean error of +1.8. The other methods' average misses were: PBE0-D3(BJ) 3.3, r²SCAN-D4 2.9, CCSD(T) 2.5 (on 131). Between like-charged cases that differ only in the ion or the ligand, the 2741 changes were off by 67% of their measured mean size, and 92% of the 1754 of a power of ten or more had the right sign. Within one oxidation state, the 2708 changes were off by 67% of their measured mean size, and 92% of the 1736 of a power of ten or more had the right sign. The check of ωB97M-V, whose marks were 2 powers of ten, 50% and 85%, was missed. For the 172 with a ligand that we class, like this one, as binding by two donors, the mean error was +2.3, with a standard deviation of 1.8. For the 47 with this case's charges, the mean error was +0.0, with a standard deviation of 2.1. For the 52 with this ion, the mean error was +2.8, with a standard deviation of 2.4. For the 27 with this ligand, the mean error was +2.8, with a standard deviation of 1.5.", "scatter": "Independent searches of one solute's outer waters scatter by about 6 kJ/mol, which here is a standard deviation of about 1.5 in the value.", "log₁₀ K of binding": {"ωB97M-V": 8.6, "PBE0-D3(BJ)": 9.1, "r²SCAN-D4": 9.4}, "agreement": "The 3 methods agree in sign, and span 0.8, or 9% of ωB97M-V's value. They share the structures and the model of the water, whose errors aren't in that spread."}, {"model": "with no outer waters", "equation": "[Co(C₅H₇O₂)(H₂O)₄]⁺ + C₅H₇O₂⁻ ⇌ [Co(C₅H₇O₂)₂(H₂O)₂] + 2 H₂O", "known_error": "Against 553 binding constants that were measured, or follow from measured constants, ωB97M-V's values with no outer waters were 9.3 powers of ten off on average (185% of their mean size), with a mean error of +9.3. The other methods' average misses were: PBE0-D3(BJ) 10.0, r²SCAN-D4 10.1, LC-ωPBE-D3(BJ) 10.4, CCSD(T) 9.1 (on 188). Between like-charged cases that differ only in the ion or the ligand, the 2741 changes were off by 121% of their measured mean size, and 93% of the 1754 of a power of ten or more had the right sign. Within one oxidation state, the 2708 changes were off by 120% of their measured mean size, and 93% of the 1736 of a power of ten or more had the right sign. The check of ωB97M-V, whose marks were 2 powers of ten, 50% and 85%, was missed. For the 172 with a ligand that we class, like this one, as binding by two donors, the mean error was +9.8, with a standard deviation of 4.6. For the 47 with this case's charges, the mean error was +7.4, with a standard deviation of 4.2. For the 52 with this ion, the mean error was +7.8, with a standard deviation of 5.1. For the 27 with this ligand, the mean error was +10.1, with a standard deviation of 3.0.", "log₁₀ K of binding": {"ωB97M-V": 12.6, "PBE0-D3(BJ)": 12.2, "r²SCAN-D4": 13.1, "LC-ωPBE-D3(BJ)": 13.0}, "agreement": "The 4 methods agree in sign, and span 0.9, or 7% of ωB97M-V's value. They share the structures and the model of the water, whose errors aren't in that spread.", "in_another_continuum": {"ωB97M-V in C-PCM": 15.6}}], "free_energy's_parts_kJ_per_mol": {"ωB97M-V energy in a vacuum": -480.9, "ωB97M-V SMD solvation": 418.0, "B3LYP-D4 nuclear motion, with spin and symmetry": -8.9, "total with no outer waters": -71.9, "ωB97M-V change to the model with outer waters": 23.0, "total with 12 outer waters": -48.8}, "species": [{"species": "[Co(C₅H₇O₂)(H₂O)₄]⁺", "spin": "quartet", "spins_tried": ["quartet"], "ωB97M-V_⟨S²⟩": 3.755, "coordination_number": 6, "shape": "octahedral", "opposite_each_other": ["H₂O and H₂O", "H₂O and carbonyl O of C₅H₇O₂", "H₂O and carbonyl O of C₅H₇O₂"], "bonds_to_the_centre": [{"donor": "carbonyl O of C₅H₇O₂", "B3LYP-D4_lengths_Å": [2.019, 2.02], "ωB97M-V_bond_orders": [0.22, 0.21]}, {"donor": "H₂O", "B3LYP-D4_lengths_Å": [2.151, 2.155, 2.156, 2.185], "ωB97M-V_bond_orders": [0.14, 0.14, 0.15, 0.14]}], "ωB97M-V_charges_e": {"Co": 1.41, "C₅H₇O₂": -0.74, "H₂O, on average": 0.08}, "ωB97M-V_spin_on_the_centre": 2.78, "most_positive_proton": {"on": "O", "ωB97M-V_charge_e": 0.432, "B3LYP-D4_bond_length_Å": 0.971}, "ωB97M-V_levels_eV": {"highest filled": -8.77, "lowest empty": 0.498}, "ωB97M-V_dipole_D": 12.0, "ωB97M-V_SMD_solvation_energy_kJ_per_mol": -318.5, "B3LYP-D4_zero_point_energy_kJ_per_mol": 547.9, "symmetry_number": 2, "searched": {"relaxations by the learned potential": 880, "constitutions ranked by DFT": 73, "forms that DFT began to relax": 18}, "other_forms": [{"form": "[Co(C₅H₇O₂)(H₂O)₃]⁺", "spin": "quartet", "shape": "trigonal bipyramidal", "donors": {"carbonyl O of C₅H₇O₂": 2, "H₂O": 3}, "free_energy_above_it_with_no_outer_waters_kJ_per_mol": {"ωB97M-V": 12.4, "PBE0-D3(BJ)": 6.9, "r²SCAN-D4": 12.0, "LC-ωPBE-D3(BJ)": 6.2}}], "its_clusters_with_outer_waters": [{"hydrogen_bonds_given_to_the_outer_waters": 8, "hydrogen_bonds_taken_from_them": 4, "ωB97M-V_charge_on_them_e": 0.24, "B3LYP-D4_bonds_to_the_centre_Å": {"carbonyl O of C₅H₇O₂": [2.051, 2.057], "H₂O": [2.129, 2.145, 2.16, 2.205]}, "ωB97M-V_chemical_potential_less_that_with_no_outer_waters_kJ_per_mol": -7.8}]}, {"species": "C₅H₇O₂⁻", "spin": "singlet", "ωB97M-V_most_negative_donor's_charge_e": -0.73, "ωB97M-V_levels_eV": {"highest filled": -7.917, "lowest empty": 1.159}, "ωB97M-V_dipole_D": 3.38, "ωB97M-V_SMD_solvation_energy_kJ_per_mol": -252.1, "B3LYP-D4_zero_point_energy_kJ_per_mol": 285.4, "symmetry_number": 1, "searched": {"relaxations by the learned potential": 176, "constitutions ranked by DFT": 1, "forms that DFT began to relax": 3}, "its_clusters_with_outer_waters": [{"hydrogen_bonds_given_to_the_outer_waters": 0, "hydrogen_bonds_taken_from_them": 6, "ωB97M-V_charge_on_them_e": -0.41, "ωB97M-V_chemical_potential_less_that_with_no_outer_waters_kJ_per_mol": -14.3}, {"hydrogen_bonds_given_to_the_outer_waters": 0, "hydrogen_bonds_taken_from_them": 5, "ωB97M-V_charge_on_them_e": -0.37, "ωB97M-V_chemical_potential_less_that_with_no_outer_waters_kJ_per_mol": -11.1}, {"hydrogen_bonds_given_to_the_outer_waters": 0, "hydrogen_bonds_taken_from_them": 5, "ωB97M-V_charge_on_them_e": -0.37, "ωB97M-V_chemical_potential_less_that_with_no_outer_waters_kJ_per_mol": -7.1}]}, {"species": "[Co(C₅H₇O₂)₂(H₂O)₂]", "spin": "quartet", "spins_tried": ["quartet"], "ωB97M-V_⟨S²⟩": 3.756, "coordination_number": 6, "shape": "octahedral", "opposite_each_other": ["H₂O and carbonyl O of C₅H₇O₂", "H₂O and carbonyl O of C₅H₇O₂", "carbonyl O of C₅H₇O₂ and carbonyl O of C₅H₇O₂"], "bonds_to_the_centre": [{"donor": "carbonyl O of C₅H₇O₂", "B3LYP-D4_lengths_Å": [2.042, 2.048, 2.059, 2.064], "ωB97M-V_bond_orders": [0.2, 0.19, 0.19, 0.19]}, {"donor": "H₂O", "B3LYP-D4_lengths_Å": [2.193, 2.204], "ωB97M-V_bond_orders": [0.13, 0.12]}], "ωB97M-V_charges_e": {"Co": 1.39, "C₅H₇O₂, on average": -0.76, "H₂O, on average": 0.07}, "ωB97M-V_spin_on_the_centre": 2.77, "most_positive_proton": {"on": "O", "ωB97M-V_charge_e": 0.427, "B3LYP-D4_bond_length_Å": 0.97}, "ωB97M-V_levels_eV": {"highest filled": -8.558, "lowest empty": 0.702}, "ωB97M-V_dipole_D": 4.32, "ωB97M-V_SMD_solvation_energy_kJ_per_mol": -91.0, "B3LYP-D4_zero_point_energy_kJ_per_mol": 710.4, "symmetry_number": 1.0, "searched": {"relaxations by the learned potential": 812, "constitutions ranked by DFT": 70, "forms that DFT began to relax": 19}, "other_forms": [{"form": "[Co(C₅H₇O₂)₂(H₂O)]", "spin": "quartet", "shape": "trigonal bipyramidal", "donors": {"carbonyl O of C₅H₇O₂": 4, "H₂O": 1}, "free_energy_above_it_with_no_outer_waters_kJ_per_mol": {"ωB97M-V": 16.1, "PBE0-D3(BJ)": 8.7, "r²SCAN-D4": 13.5, "LC-ωPBE-D3(BJ)": 8.7}}, {"form": "[Co(C₅H₇O₂)₂]", "spin": "quartet", "shape": "tetrahedral", "donors": {"carbonyl O of C₅H₇O₂": 4}, "free_energy_above_it_with_no_outer_waters_kJ_per_mol": {"ωB97M-V": 15.0, "PBE0-D3(BJ)": -0.1, "r²SCAN-D4": 8.9, "LC-ωPBE-D3(BJ)": -0.6}}], "B3LYP-D4_harmonic_wavenumbers_cm⁻¹": "1 22 37 43 58 78 78 83 87 96 100 111 122 131 144 162 166 170 176 197 200 222 226 251 254 283 287 390 401 413 418 421 424 497 511 560 564 581 581 665 667 677 678 806 808 949 950 953 954 1024 1024 1026 1027 1034 1035 1036 1036 1219 1221 1281 1283 1355 1356 1359 1359 1386 1392 1423 1424 1424 1425 1430 1431 1448 1452 1547 1547 1580 1583 1595 1605 3031 3031 3031 3031 3105 3105 3106 3106 3150 3151 3151 3151 3211 3211 3754 3758 3831 3834", "B3LYP-D4_atoms_Å": "Co 0.000 0.000 0.000; C 0.865 1.787 -3.856; C 1.107 1.168 -2.501; O 0.087 1.083 -1.736; C 2.410 0.748 -2.165; C 2.827 0.239 -0.916; C 4.288 -0.082 -0.710; O 2.062 0.030 0.083; H 0.085 1.215 -4.384; H 0.478 2.811 -3.722; H 1.772 1.823 -4.473; H 3.180 0.881 -2.924; H 4.673 0.505 0.140; H 4.897 0.125 -1.599; H 4.388 -1.147 -0.439; C 0.364 -2.752 3.322; C 0.243 -2.263 1.900; O -0.087 -1.036 1.758; C 0.480 -3.167 0.845; C 0.328 -2.906 -0.535; C 0.548 -4.030 -1.518; O 0.003 -1.779 -1.037; H -0.598 -2.604 3.840; H 1.112 -2.141 3.854; H 0.649 -3.810 3.384; H 0.756 -4.184 1.124; H -0.369 -4.176 -2.113; H 0.817 -4.975 -1.030; H 1.347 -3.743 -2.222; O -2.185 0.132 -0.132; O -0.185 1.829 1.216; H 0.523 1.916 1.874; H -2.484 0.408 -1.014; H -2.556 0.792 0.476; H -0.125 2.634 0.677", "its_clusters_with_outer_waters": [{"hydrogen_bonds_given_to_the_outer_waters": 4, "hydrogen_bonds_taken_from_them": 6, "ωB97M-V_charge_on_them_e": -0.12, "B3LYP-D4_bonds_to_the_centre_Å": {"carbonyl O of C₅H₇O₂": [2.071, 2.083, 2.092, 2.093], "H₂O": [2.144, 2.159]}, "ωB97M-V_chemical_potential_less_that_with_no_outer_waters_kJ_per_mol": -13.6}], "the_first_cluster's_B3LYP-D4_atoms_Å": "Co 0.000 0.000 0.000; C 1.409 1.338 -3.870; C 1.488 0.837 -2.452; O 0.498 1.131 -1.689; C 2.621 0.113 -2.043; C 2.890 -0.305 -0.724; C 4.221 -0.928 -0.397; O 2.069 -0.184 0.248; H 0.467 0.991 -4.325; H 1.381 2.440 -3.869; H 2.258 1.003 -4.479; H 3.395 -0.062 -2.789; H 4.701 -0.356 0.414; H 4.894 -0.970 -1.262; H 4.051 -1.948 -0.015; C 0.554 -3.107 2.954; C 0.326 -2.486 1.601; O -0.205 -1.317 1.600; C 0.675 -3.211 0.446; C 0.428 -2.813 -0.882; C 0.724 -3.767 -2.009; O -0.054 -1.676 -1.215; H -0.406 -3.174 3.491; H 1.208 -2.446 3.547; H 1.005 -4.105 2.890; H 1.108 -4.199 0.595; H -0.212 -3.996 -2.545; H 1.177 -4.703 -1.659; H 1.397 -3.277 -2.730; O -2.085 0.360 -0.346; O -0.102 1.631 1.411; H 0.786 1.769 1.819; H -2.334 0.544 -1.288; H -2.556 1.055 0.174; H -0.391 2.486 0.998; O -2.214 1.363 3.264; H -1.391 1.429 2.730; H -2.459 0.409 3.200; O -1.477 -1.392 -3.524; H -0.871 -1.480 -2.748; H -2.285 -1.876 -3.232; O -2.770 0.912 -2.922; H -2.260 1.750 -2.972; H -2.200 0.184 -3.282; O -1.140 3.088 -2.410; H -0.708 3.660 -3.062; H -0.473 2.378 -2.189; O 2.440 1.408 2.419; H 2.506 0.762 1.676; H 3.094 2.093 2.216; O -1.256 3.825 0.276; H -1.209 3.678 -0.696; H -2.135 3.468 0.526; O -5.272 -0.103 -2.841; H -5.857 0.187 -3.557; H -4.432 0.410 -2.942; O -3.683 -1.801 0.265; H -3.045 -1.085 0.033; H -4.559 -1.354 0.183; O -2.649 -1.342 2.875; H -1.726 -1.358 2.532; H -3.175 -1.537 2.069; O -3.840 -2.531 -2.504; H -4.437 -1.789 -2.737; H -3.733 -2.431 -1.533; O -3.445 2.294 1.066; H -3.159 2.004 1.972; H -4.413 2.310 1.069; O -6.050 -0.432 -0.224; H -5.836 -0.223 -1.165; H -6.052 0.425 0.229"}], "run_times": ["a search by a learned potential (OrbMol-v2, with a cheap continuum), with single points by B3LYP-D4 in C-PCM water in PySCF, 3 runs (30 to 41 atoms): 997 to 1,725 s each on 16 vCPUs (AMD EPYC, Intel Xeon).", "relaxation of the likeliest forms by B3LYP-D4 in C-PCM water, in PySCF, 6 runs (27 to 38 atoms): 653 to 4,044 s each on 16 vCPUs (AMD EPYC, Intel Xeon).", "a search by a learned potential (OrbMol-v2, with a cheap continuum), with single points and forces by B3LYP-D4 in C-PCM water in PySCF, 4 runs (30 to 41 atoms): 1,033 to 3,801 s each on 16 vCPUs (AMD EPYC, Intel Xeon).", "a search by a learned potential (OrbMol-v2, with a cheap continuum), with single points by B3LYP-D4 in C-PCM water in PySCF, 2 runs (3 to 14 atoms): 18 to 142 s each on 8 vCPUs (AMD EPYC).", "relaxation of the likeliest forms by B3LYP-D4 in C-PCM water, in PySCF, 2 runs (3 to 14 atoms): 17 to 129 s each on 4 vCPUs (AMD EPYC).", "vibrations by B3LYP-D4 in C-PCM water, in PySCF, 2 runs (3 to 14 atoms): 5 to 218 s each on 4 vCPUs (AMD EPYC).", "def2-TZVPD single points in PySCF, in four functionals in SMD water, and in ωB97M-V also in C-PCM and a vacuum, 8 runs (3 to 27 atoms): 11 to 2,255 s each on 4 vCPUs (AMD EPYC, Intel Xeon).", "vibrations by B3LYP-D4 in C-PCM water, in PySCF, 3 runs (24 to 27 atoms): 1,125 to 1,601 s each on 16 vCPUs (AMD EPYC, Intel Xeon).", "a search of outer waters by a learned potential (OrbMol-v2, with a cheap continuum), 5 runs (50 to 71 atoms): 949 to 2,174 s each on 32 vCPUs (AMD EPYC).", "relaxation with outer waters by B3LYP-D4 in C-PCM water, in PySCF, 2 runs (63 to 71 atoms): 2,793 to 2,815 s each on 32 vCPUs (AMD EPYC).", "vibrations with outer waters by B3LYP-D4 in C-PCM water, in PySCF, 18 runs (50 to 71 atoms): 952 to 4,264 s each on 32 vCPUs (AMD EPYC, Intel Xeon).", "def2-TZVPD single points in PySCF, in three functionals in SMD water (63 atoms): 1,611 s on 32 vCPUs (AMD EPYC).", "relaxation with outer waters by B3LYP-D4 in C-PCM water, in PySCF, 3 runs (50 atoms): 524 to 617 s each on 16 vCPUs (AMD EPYC).", "def2-TZVPD single points in PySCF, in three functionals in SMD water, 3 runs (50 atoms): 1,127 to 1,220 s each on 16 vCPUs (AMD EPYC).", "def2-TZVPD single points in PySCF, in four functionals in SMD water, and in ωB97M-V also in C-PCM and a vacuum, 5 runs (29 to 35 atoms): 951 to 2,522 s each on 8 vCPUs (AMD EPYC, Intel Xeon).", "def2-TZVPD single points in PySCF, in four functionals in SMD water, and in ωB97M-V also in C-PCM and a vacuum, 2 runs (38 atoms): 1,296 to 1,450 s each on 16 vCPUs (AMD EPYC, Intel Xeon).", "vibrations by B3LYP-D4 in C-PCM water, in PySCF, 3 runs (29 to 35 atoms): 911 to 2,097 s each on 32 vCPUs (AMD EPYC).", "def2-TZVPD single points in PySCF, in three functionals in SMD water (71 atoms): 1,813 s on 60 vCPUs (Intel Xeon)."]}